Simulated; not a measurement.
{"title": "A matched pair for the selective deposition of Ru: Ru(EtCp)(NC₄H₄), with BuSH as the inhibitor, on Ru(0001) and on SiO₂", "precursor": "Ru(EtCp)(NC₄H₄) [(ethylcyclopentadienyl)(pyrrolyl)ruthenium]", "inhibitor": "BuSH [butanethiol]", "co-reactant": "H₂ [hydrogen]", "series": ["Selective deposition: each precursor, after BuSH [butanethiol], on two surfaces. The first is bare Ru(0001), and the second is amorphous SiO₂ with 4.1 OH per nm²", "Selective deposition: Ru(EtCp)(NC₄H₄) [(ethylcyclopentadienyl)(pyrrolyl)ruthenium], after each inhibitor, on two surfaces. The first is bare Ru(0001), and the second is amorphous SiO₂ with 4.1 OH per nm²"], "method": "Plane-wave PAW DFT, on periodic slabs. Learned potentials quenched any glass and proposed the poses and paths, and r²SCAN+rVV10 refined the lowest, so it gives the structures, bond lengths and charges. The other functionals' energies are single points on those structures, with hybrids only where the slab has a gap. A lower pose or path may exist, and only a few sorts of first reaction were searched. On a layer those were up to three sorts at what is left of the surface, and one attack on the inhibitor.", "known_errors": "Such calculations failed our test of whether they predict a measured selectivity. A kinetic rule, which we fixed beforehand, turned their energies into a call of growth on one surface, on the other, or with no selectivity. It was right for 22 of 50 published cases (44%), where always saying “no selectivity” is right for 25. Of the 25 selective cases it got 6 and had 3 backwards, and it called 9 of the other 25 selective. Where all the functionals agreed it was right for 19 of 38. On 24 further cases it got 11, as does that same guess. This tests the slabs, the energies and that rule together, and says nothing of any one energy's accuracy. The simpler comparisons of rates that are given here weren't tested themselves, and neither they nor the methods' agreement should be read as a forecast of whether or where a film grows. Each surface is one small, ideal patch, which is taken to stay as it is. A rate is that of the most reactive site that was found, however scarce, so a face with few such sites can seem as reactive as one with many. Steps, grain boundaries, dirt, later reactions, the precursor's decomposition in the gas and the growth of nuclei are left out, so a ratio of first steps' rates isn't a film's selectivity. This method's transition states missed our check against measurements: r²SCAN+rVV10 put 18 of 19, mostly of small molecules on silicon and metals, lower against the gas than experiments do, and was off by 0.38 eV on average (76% of their mean size, or 3.7 decades in a rate at 250 °C), and rev-vdW-DF2 by 0.30 eV (59%). A second check judged r²SCAN+rVV10's mean errors by pass marks that we fixed beforehand. Its measurements are mostly of small molecules, and its desorptions mostly of weakly bound ones, near 200 K. The 55 free-energy barriers to desorption from metals were 22% off, mostly too high, which passes, but is no better than guessing one value for all (rev-vdW-DF2 was 30% off, mostly too low, and misses). Without Au and Ag r²SCAN+rVV10's error is 32%, which would miss. The 31 on bare oxides and graphite were 18% off, which passes (rev-vdW-DF2 was 29% off, and misses). The 20 prefactors of desorption were 1.5 decades off, mostly too high, which only just passes, but is no better than guessing one value for all. The 16 free-energy barriers to a first reaction on metals were 26% off, mostly too low, which misses (rev-vdW-DF2 was 26% off, mostly too low, and misses). The 14 free-energy barriers to a layer's decomposition on metals were 51% off, mostly too high, which misses, and is no better than guessing one value for all (rev-vdW-DF2 was 50% off, and misses). The worst was four times too high, in a perfect layer that left its fragments no free site, and 3 more layers gave no value. The 10 chances that a precursor reacts at a collision were 4.2 decades off, too high in 8, which misses, and is no better than guessing one value for all (rev-vdW-DF2 was 4.0 decades off, too high in 8, and misses). About half of those references are our estimates from the dose that saturates a face, whereas the calculation is for its best site. The 12 chances that H₂ or CH₄ reacts at a collision with a metal were 1.6 decades off, too high in 12, which passes (rev-vdW-DF2 was 1.0 decades off, too high in 10, and passes). The 43 full layers' densities were 27% off, which misses. On metals the outcome was right for 42 of 43 molecules that react on heating, and 18 of 27 that leave whole, which misses. Another 5 of its slowest cases hadn't ended. No rate was checked for a precursor of Mo, Ru or Hf, on a native oxide, or for any precursor on a layer. The SiO₂ slab isn't in its lowest form. The values here count from the slab as it was prepared, unless they say otherwise.", "definitions": "Energies are electronic ones, in eV, with no zero-point term. A binding energy, a top and a reaction energy count from the surface and the molecule apart, and are negative where they lie lower. A reaction's top is its highest saddle, or what stands in for one, and its products may lie higher still. Its barrier is that top above the whole molecule's bound state, as it's given. No barrier was searched between that state and the gas or a path's start, so the desorption barrier is taken as the binding's size. A reaction's values are those of the site where its path was followed, and its product may lie lower at another. A table of the fastest reaction's rates takes each method's own fastest at each temperature. But on a layer each reaction's way in from the gas was followed too, and gives the top where it's the harder step. A layer's loss counts from the intact layer, with any co-reactant apart. It's that of one of the better-held molecules, so a weaker one may go sooner, and the last ones later. A method that has no value for it is given r²SCAN+rVV10's in the fates. Those and the uptakes are a freshly dosed layer's, before any co-reactant. A star marks what is bound to the surface, and ·H a molecule or ligand that has taken up a hydrogen.", "rates": {"about": "Rates are by transition-state theory, from each named method's energies on r²SCAN+rVV10's structures, with a value for each temperature. The spread is the range of the methods' logarithms. rev-vdW-DF2 and optB88-vdW are close kin, so their agreement shows little. Gases are ideal, with their translation, rigid rotation, symmetry number and spin. Calculated vibrations are r²SCAN+rVV10's harmonic ones, of the whole molecule and of the surface's light atoms that it engages. A small imaginary one counts as real, and any under 50 cm⁻¹ is raised to that. Estimated vibrations come from a rule of ours, which turns a gas's rigid motions into soft vibrations and is fitted to calculated ones, so their prefactors are only typical ones. On 919 calculated states, most of them outside that fit, it misses the free energy's thermal part by 12% on average (about 13-fold in a rate at 280 °C), and by far more with bulky ligands, so it's shifted to match a like calculated state where there is one. For a bulky precursor that is bonded or reacting on an insulator's layer, that shift instead comes from fits of ours to how tightly its structure is held, made on about 4,000 calculated states. With each face left out in turn, they miss those states' thermal part by 5% on average (about threefold in a rate at 250 °C). They're less sure in the most crowded states, and at a top that is no saddle. On a conductor's layer the same fits are used, and are less sure, since they were made on insulators. They're corrected there by half of their mean miss on the clean face, for that precursor or else for others. Every site is taken to cover 0.2 nm², to match the calculated one, to ignore its neighbours and to trap each molecule that strikes it while it's empty. Desorption follows from that by detailed balance. “At once” marks a constant over kT/h, about 10¹³ s⁻¹, where this theory fails and no spread is given. A reaction's rate is how fast an unreacted site is converted for good, if that were its only reaction. A product can fall back until its by-product leaves, or until a further step uses it up, which is assumed to take a second. Only the time that a site spends unreacted is counted, so a rate can exceed that step's. A layer's group that leaves as a molecule counts as lost only once it's in the gas. An H atom that splits off an arriving molecule on a metal is assumed not to return. The rate includes the wait for a molecule, so it can't exceed the collisions, and methods that all reach that limit may still differ on the barrier. Tunnelling, other conformers and a weakly bound molecule's free gliding are left out, so the spread isn't the whole error. These are single steps on an ideal face, and not rates of growth.", "celsius": [150, 250, 350], "pressures_Pa": {"precursor": 10, "inhibitor": 100, "co-reactant": 100}}, "surfaces": {"Ru(0001)": {"is": "bare Ru(0001)", "work_function_eV": {"r²SCAN+rVV10": 5.15}}, "SiO₂": {"is": "amorphous SiO₂ with 4.1 OH per nm²", "note": "This is one patch of 1.5 nm² of one glass, whose sites differ from each other and from other patches'. It has strained small rings, and hollows about 5 Å deep.", "slab's_band_edges_from_the_vacuum_eV": {"r²SCAN+rVV10": {"highest_filled": -8.15, "lowest_empty": -1.93}, "HSE06-D3(BJ)": {"highest_filled": -9.09, "lowest_empty": -1.75}}}}, "precursor_on_the_clean_surfaces": {"Ru(0001)": {"cell": "1.01 nm², 64 atoms before the gas, 3×3 k-points and 510 eV", "doubts": ["Some of these results are doubtful; see the notes after them."], "whole_molecule": {"held_by": "3 bonds between its Ru and the face's Ru, 1 bond between its N and the face's Ru and 4 bonds between its C and the face's Ru", "shortest_distances_Å": {"its Ru to the face's Ru": 2.59, "its N to the face's Ru": 2.06, "its C to the face's Ru": 2.23}, "its_most_stretched_bond": "Ru–C, by 99%", "bader_charge_of_the_bound_molecule_e": -0.42, "binding_energy_eV": {"r²SCAN+rVV10": -4.36, "rev-vdW-DF2": -3.93, "optB88-vdW": -3.88, "spread": "0.48 eV (11%)"}, "vibrations": "calculated", "desorption": {"log10_prefactor_per_second_at_250_C": 18.6, "log10_rate_constant_per_second": {"r²SCAN+rVV10": [-33.1, -23.2, -16.5], "rev-vdW-DF2": [-28.1, -19.1, -13.1], "optB88-vdW": [-27.4, -18.6, -12.6], "spread": [5.7, 4.6, 3.9]}}}, "fastest_reaction_by_r²SCAN+rVV10_at_250_C": {"equation": "Ru(EtCp)(NC₄H₄) → C₁₁H₁₂NRu* + H*, by C–H scission", "doubts": ["Some of these results are doubtful; see the notes after them."], "sort": "scission of one of its C–H bonds", "lengths_at_its_top_Å": {"C–H, parting": 1.48}, "bader_charge_of_the_gas's_atoms_at_its_end_e": -0.92, "reaction_energy_eV": {"r²SCAN+rVV10": -4.1, "rev-vdW-DF2": -3.65, "optB88-vdW": -3.49, "spread": "0.61 eV (15%)"}, "vibrations": "calculated and estimated", "log10_prefactor_per_second_at_250_C": 13.3, "notes_on_the_results": {"doubts": ["By r²SCAN+rVV10 at 250 °C its H could return within a second, so its rate holds only if that H is carried off.", "On its path the molecule comes near its periodic image, so the values include that contact."]}}, "other_reactions": [{"equation": "Ru(EtCp)(NC₄H₄) → Ru(EtCp)* + NC₄H₄*", "doubts": ["Some of these results are doubtful; see the notes after them."], "r²SCAN+rVV10": {"reaction_energy_eV": -3.98}, "notes_on_the_results": {"doubts": ["At 250 °C its product mostly falls back.", "One of its bonds parts where no saddle was located, so its saddle is that of another stage.", "On its path the molecule comes near its periodic image, so the values include that contact."]}}], "notes_on_the_results": {"doubts": ["The bound molecule comes within 2.4 Å of its periodic image, so its energy includes that contact.", "The bound molecule has a bond far longer than in the gas (Ru–C, by 99%), so it's only loosely called whole. Its binding, and the barriers that count from it, are those of a molecule that has already opened or partly come apart."]}}, "SiO₂": {"cell": "1.45 nm², 101 atoms before the gas, 1×1 k-points and 540 eV", "whole_molecule": {"held_by": "2 hydrogen bonds between its N and the face's H", "shortest_distances_Å": {"its N to the face's H": 1.61}, "bader_charge_of_the_bound_molecule_e": 0.1, "binding_energy_eV": {"r²SCAN+rVV10": -1.49, "rev-vdW-DF2": -1.44, "optB88-vdW": -1.76, "HSE06-D3(BJ)": -1.63, "ωB97M-V": -1.49, "spread": "0.32 eV (21%)"}, "vibrations": "calculated", "desorption": {"log10_prefactor_per_second_at_250_C": 18.8, "log10_rate_constant_per_second": {"r²SCAN+rVV10": [2.0, 5.2, 7.4], "rev-vdW-DF2": [2.6, 5.7, 7.8], "optB88-vdW": [-1.1, 2.7, 5.3], "HSE06-D3(BJ)": [0.4, 3.9, 6.3], "ωB97M-V": [2.0, 5.3, 7.4], "spread": [3.7, 3.0, 2.5]}}}, "fastest_reaction_by_r²SCAN+rVV10_at_250_C": {"equation": "O–H* + Ru(EtCp)(NC₄H₄) → O–Ru(EtCp)* + pyrrole", "doubts": ["Its rate, and any one energy for its whole equation, let the by-product leave as the product takes its settled form, which has more bonds to the face. No barrier to that was searched for, so the rate is an upper limit."], "sort": "exchange of its NC₄H₄ with the face's O–H", "lengths_at_its_top_Å": {"O–H, parting": 1.65, "H–N, forming": 1.05, "Ru–O, forming": 2.64}, "reaction_energy_with_the_by_product_in_the_gas_eV": {"r²SCAN+rVV10": 0.42, "rev-vdW-DF2": 0.45, "optB88-vdW": 0.11, "HSE06-D3(BJ)": 0.37, "ωB97M-V": 0.42, "spread": "0.34 eV (81%)"}, "vibrations": "calculated", "log10_prefactor_per_second_at_250_C": 12.6, "notes_on_the_results": {"doubts": ["A path with a saddle 0.73 eV lower was passed over, for its poorer product or its other stages."]}}, "other_reactions": [{"equation": "O–H* + Ru(EtCp)(NC₄H₄) → O–Ru(NC₄H₄)* + EtCpH", "doubts": ["Its rate, and any one energy for its whole equation, let the by-product leave as the product takes its settled form, which has more bonds to the face. No barrier to that was searched for, so the rate is an upper limit.", "Some of these results are doubtful; see the notes after them."], "r²SCAN+rVV10": {"reaction_energy_with_the_by_product_in_the_gas_eV": 1.74}, "notes_on_the_results": {"doubts": ["Another proposed path, which might be lower, came to nothing in DFT."]}}]}}, "inhibitor_on_the_clean_surfaces": {"Ru(0001)": {"cell": "1.01 nm², 64 atoms before the gas, 3×3 k-points and 510 eV", "whole_molecule": {"held_by": "2 bonds between its S and the face's Ru", "shortest_distances_Å": {"its S to the face's Ru": 2.3}, "bader_charge_of_the_bound_molecule_e": -0.01, "binding_energy_eV": {"r²SCAN+rVV10": -2.08, "rev-vdW-DF2": -1.77, "optB88-vdW": -1.71, "spread": "0.37 eV (18%)"}, "vibrations": "calculated", "desorption": {"log10_prefactor_per_second_at_250_C": 18.3, "log10_rate_constant_per_second": {"r²SCAN+rVV10": [-5.8, -1.2, 1.9], "rev-vdW-DF2": [-2.1, 1.8, 4.5], "optB88-vdW": [-1.4, 2.4, 4.9], "spread": [4.4, 3.6, 3.0]}}}, "fastest_reaction_by_r²SCAN+rVV10_at_250_C": {"equation": "BuSH → SBu* + H*, by S–H scission", "sort": "scission of its S–H bond", "lengths_at_its_top_Å": {"S–H, parting": 1.4}, "bader_charge_of_the_gas's_atoms_at_its_end_e": -0.54, "vibrations": "calculated", "log10_prefactor_per_second_at_250_C": 12.3}, "other_reactions": [{"equation": "BuSH → C₄H₉S* + H*, by C–H scission", "doubts": ["Some of these results are doubtful; see the notes after them."], "notes_on_the_results": {"doubts": ["Its reaction energy is that of a lower form of the product, to which no way was calculated."]}}]}, "SiO₂": {"cell": "1.45 nm², 101 atoms before the gas, 1×1 k-points and 540 eV", "whole_molecule": {"held_by": "2 hydrogen bonds between its S and the face's H", "shortest_distances_Å": {"its S to the face's H": 2.17}, "bader_charge_of_the_bound_molecule_e": 0.09, "binding_energy_eV": {"r²SCAN+rVV10": -0.94, "rev-vdW-DF2": -0.9, "optB88-vdW": -1.14, "HSE06-D3(BJ)": -1.03, "ωB97M-V": -0.94, "spread": "0.24 eV (26%)"}, "vibrations": "calculated", "desorption": {"log10_prefactor_per_second_at_250_C": 17.4, "log10_rate_constant_per_second": {"r²SCAN+rVV10": [7.6, 9.5, 10.8], "rev-vdW-DF2": [8.1, 9.9, 11.1], "optB88-vdW": [5.2, 7.5, 9.1], "HSE06-D3(BJ)": [6.5, 8.6, 10.0], "ωB97M-V": [7.6, 9.5, 10.8], "spread": [2.9, 2.4, 2.0]}}}, "fastest_reaction_by_r²SCAN+rVV10_at_250_C": {"equation": "OH* + BuSH → SBu* + H₂O", "sort": "condensation of its S–H with the face's O–H group", "lengths_at_its_top_Å": {"S–H, parting": 1.68, "Si–O, parting": 1.74, "H–O, forming": 1.16, "Si–S, forming": 2.47}, "desorption_barrier_of_the_by_product_eV": {"r²SCAN+rVV10": 0.2, "rev-vdW-DF2": 0.06, "optB88-vdW": 0.13, "HSE06-D3(BJ)": 0.06, "ωB97M-V": 0.17, "spread": "0.14 eV (70%)"}, "vibrations": "calculated", "log10_prefactor_per_second_at_250_C": 11.9}, "other_reactions": [{"equation": "BuSH → SBu* + H*, by S–H scission, opening one of the face's Si–O bonds", "notes_on_the_results": {"doubts": ["At 250 °C its product mostly falls back.", "A path with a saddle 0.12 eV lower was passed over, for its poorer product or its other stages."]}}]}}, "inhibitor_layers": {"Ru(0001)": {"form": "a layer of C₄H₉S from BuSH, held by S–Ru bonds (BuSH → C₄H₉S* + ½ H₂)", "molecules_in_the_cell": 9, "molecules_per_nm2": 5.7, "height_Å": 7.7, "bonds_to_the_face": {"S–Ru": {"for_each_molecule": 2.8, "mean_Å": 2.37}}, "share_of_the_face_hidden_from_above": 0.99, "widest_opening_from_above_Å": 0.2, "widest_opening_with_one_missing_Å": 2.3, "energy_of_adding_the_first_eV": {"r²SCAN+rVV10": -2.93, "rev-vdW-DF2": -2.64, "optB88-vdW": -2.6, "spread": "0.33 eV (11%)"}, "loss_by_heat": {"equation": "C₄H₉S* → C₄H₉* + S*", "doubts": ["Some of these results are doubtful; see the notes after them."], "reaction_energy_eV": {"r²SCAN+rVV10": 0.16, "rev-vdW-DF2": 0.11, "optB88-vdW": 0.09, "spread": "0.07 eV (44%)"}, "vibrations": "calculated and estimated", "log10_rate_of_crossing_its_top_per_molecule_per_second": {"r²SCAN+rVV10": [4.7, 6.3, 7.4], "rev-vdW-DF2": [5.4, 6.8, 7.8], "optB88-vdW": [5.0, 6.5, 7.6], "spread": [0.7, 0.5, 0.4]}, "notes_on_the_results": {"doubts": ["By r²SCAN+rVV10 at 250 °C its product mostly falls back, so its rate of crossing is an upper limit on its decomposing by this path.", "In C₄H₉S* → C₄H₉* + S* nothing was followed to the gas. Its products were reached by no joined path, and may still lie far above their lowest places. So the molecule may decompose nearly as fast as it crosses that top.", "Its reaction energy is that of a lower form of the product, to which no way was calculated.", "The layer is crowded, in that its weakest molecule gains 1.0 eV less than a lone one in r²SCAN+rVV10. Any one molecule's loss can relieve that, so a fast loss may only thin the layer.", "Some states of C₄H₉S* → C₄H₈ + SH* were found at another of the layer's molecules than its first path, so the atoms that are listed for those may be a bystander's."]}}, "loss_by_H₂": {"equation": "C₄H₉S* + H₂ → BuSH + H*", "doubts": ["Some of these results are doubtful; see the notes after them."], "note": "In r²SCAN+rVV10 its top is crossed far faster than this, and the rate is set by the escape of what leaves.", "reaction_energy_with_the_by_product_adsorbed_eV": {"r²SCAN+rVV10": 0.46, "rev-vdW-DF2": 0.58, "optB88-vdW": 0.65, "spread": "0.19 eV (41%)"}, "reaction_energy_with_the_by_product_in_the_gas_eV": {"r²SCAN+rVV10": 1.57, "rev-vdW-DF2": 1.49, "optB88-vdW": 1.74, "spread": "0.25 eV (16%)"}, "vibrations": "calculated", "log10_rate_per_molecule_per_second": {"r²SCAN+rVV10": [-9.5, -5.2, -2.9], "rev-vdW-DF2": [-7.8, -4.5, -2.4], "optB88-vdW": [-10.8, -6.9, -4.3], "spread": [3.0, 2.4, 1.9]}, "notes_on_the_results": {"doubts": ["Another proposed path, which might be lower, came to nothing in DFT.", "A stretch of its way has no located saddle, and a higher one may lie there.", "Its saddle is very loose, or another motion's.", "This is of H₂'s binding. No bound state of the whole molecule was found.", "The layer is crowded, in that its weakest molecule gains 1.0 eV less than a lone one in r²SCAN+rVV10. Any one molecule's loss can relieve that, so a fast loss may only thin the layer."]}}}, "SiO₂": {"form": "a layer of C₄H₉S from BuSH, held by S–Si bonds, in place of some of the face's OH (BuSH + OH* → C₄H₉S* + H₂O)", "molecules_in_the_cell": 5, "molecules_per_nm2": 3.4, "height_Å": 3.5, "bonds_to_the_face": {"S–Si": {"for_each_molecule": 1.0, "mean_Å": 2.11}}, "share_of_the_face_hidden_from_above": 0.94, "widest_opening_from_above_Å": 1.6, "widest_opening_with_one_missing_Å": 2.4, "face's_protons_left_in_the_cell": {"O–H": 1}, "energy_of_adding_the_first_eV": {"r²SCAN+rVV10": 0.24, "rev-vdW-DF2": 0.19, "optB88-vdW": 0.06, "HSE06-D3(BJ)": 0.06, "ωB97M-V": 0.2, "spread": "0.18 eV (75%)"}, "notes_on_the_results": {"doubts": ["By r²SCAN+rVV10 this form wouldn't be taken up in 100 s at 100 Pa and then stay for a second, between 100 and 300 °C, so the layer may not form.", "At 200 °C, with the inhibitor at 100 Pa and what it gives off at 0.1 Pa, this layer's free energy is about 1.7 eV a cell above that of the clean face, by r²SCAN+rVV10 and a lone molecule's thermal terms. So it would fill only with more of the inhibitor, or less of that gas."]}}}, "precursor_on_a_full_layer": {"Ru(0001)": {"note": "These take the layer as given, though r²SCAN+rVV10 doesn't show it to stay at 150 or 250 or 350 °C.", "whole_molecule": {"held_by": "no bond or hydrogen bond, going by distances", "shortest_distances_Å": {"its H to an inhibitor's H": 2.17}, "height_of_its_Ru_above_the_undisturbed_layer's_highest_heavy_atom_Å": 3.4, "bader_charge_of_the_bound_molecule_e": 0.01, "binding_energy_eV": {"r²SCAN+rVV10": -0.51, "rev-vdW-DF2": -0.44, "optB88-vdW": -0.69, "spread": "0.25 eV (49%)"}, "vibrations": "estimated", "desorption": {"log10_rate_constant_per_second": {"r²SCAN+rVV10": ["at once", "at once", "at once"], "rev-vdW-DF2": ["at once", "at once", "at once"], "optB88-vdW": [11.1, 12.4, "at once"]}}}}, "SiO₂": "It wasn't calculated, since this layer isn't shown to stay at any of these temperatures, by any of the methods."}, "precursor_on_a_layer_with_one_molecule_missing": {"Ru(0001)": {"note": "These take the layer as given, though r²SCAN+rVV10 doesn't show it to stay at 150 or 250 or 350 °C.", "whole_molecule": {"held_by": "no bond or hydrogen bond, going by distances", "shortest_distances_Å": {"its N to an inhibitor's H": 2.63}, "height_of_its_Ru_above_the_undisturbed_layer's_highest_heavy_atom_Å": 1.2, "bader_charge_of_the_bound_molecule_e": 0.01, "binding_energy_eV": {"r²SCAN+rVV10": -0.64, "rev-vdW-DF2": -0.57, "optB88-vdW": -0.88, "spread": "0.31 eV (48%)"}, "vibrations": "estimated", "desorption": {"log10_prefactor_per_second_at_250_C": 18.0, "log10_rate_constant_per_second": {"r²SCAN+rVV10": [11.6, 12.8, "at once"], "rev-vdW-DF2": [12.5, "at once", "at once"], "optB88-vdW": [8.8, 10.6, 11.8], "spread": [3.7, null, null]}}}, "fastest_reaction_by_r²SCAN+rVV10_at_250_C": {"equation": "Ru(EtCp)(NC₄H₄) → C₁₁H₁₂NRu* + H*, by C–H scission", "doubts": ["Some of these results are doubtful; see the notes after them."], "sort": "scission of one of its C–H bonds", "lengths_at_its_top_Å": {"C–H, parting": 1.59}, "reaction_energy_eV": {"r²SCAN+rVV10": -0.35, "rev-vdW-DF2": 0.0, "optB88-vdW": -0.24, "spread": "0.35 eV (100%)"}, "vibrations": "estimated", "log10_prefactor_per_second_at_250_C": 11.5, "notes_on_the_results": {"doubts": ["By r²SCAN+rVV10 at 250 °C its H could return within a second, so its rate holds only if that H is carried off.", "Its saddle wasn't followed down to the reactants and the products."]}}, "other_reactions": [{"equation": "Ru(EtCp)(NC₄H₄) → Ru(EtCp)* + NC₄H₄*", "doubts": ["Some of these results are doubtful; see the notes after them."], "r²SCAN+rVV10": {"reaction_energy_eV": 0.47}, "notes_on_the_results": {"doubts": ["Its saddle wasn't followed down to the reactants and the products.", "The search moved inhibitors by up to 3.4 Å across the face, and the energies include that. No barrier to those moves was calculated, so the layer may block more than this shows."]}}]}, "SiO₂": "It wasn't calculated, since this layer isn't shown to stay at any of these temperatures, by any of the methods."}, "comparison": {"about": "These are calculated steps on ideal slabs, and no forecast of whether or where a film grows, even where the methods agree. A rule that we built on such steps called 22 of 50 published cases of selective deposition rightly (44%), where always saying “no selectivity” gets 25. What follows comes from the same states as the rates above. The precursor's uptake is how often an empty site gains it for at least a second. Where the bound molecule stays that long, every collision is assumed to count, less any that a calculated saddle before that state turns back. Otherwise it's the collisions times the chance of its likeliest reaction that leaves its central atom there. It has a range where a product can fall back or carry that atom off, or where the whole molecule, if it ignored its neighbours, would fill most sites but leaves within a second, as the further step that uses that state up takes a second or no time. Where r²SCAN+rVV10 has a by-product leave within that second, its calculated exit is the further step, and gives no range. By our own criterion the inhibitor stays where a lone molecule takes the layer's form within 100 s at 100 Pa, and then can't return to the gas within a second. A form that loses an H to a metal, or an acidic one to a bare metallic nitride's N or a metal's adsorbed O (whose hop to the metal is assumed), stays instead unless it's over 0.2 eV uphill in free energy, with that H adsorbed or gone as H₂ at 0.1 Pa, and always where we lack the H's energy. The layer is then taken to be complete, unless heat removes one of its molecules, or takes one over the top of a scission on a metal (other than a β hydrogen's), within a second, which may only thin it, and the precursor then has no rate. Nor has it where a form that wouldn't last crosses such a top, or loses one of two fragments other than H, sooner than it returns to the gas. Otherwise, where no form stays the surface is taken to be clean, though a few molecules may still break there, and where only another form does, whose layer wasn't calculated, the precursor has no rate. A layer is full by our own cut-off on what a further molecule gains, and a missing molecule's site is as it was before the inhibitor came. Further bonds, cross-links and reactions of a molecule's leftover ligands are left out, and only a few sorts of loss were searched. A form that has given off a by-product is assumed not to return, though on a hydroxylated oxide it might, by taking a neighbouring OH's proton.", "the_inhibitor's_fate": {"Ru(0001)": {"r²SCAN+rVV10": ["thins or decomposes", "thins or decomposes", "thins or decomposes"], "rev-vdW-DF2": ["thins or decomposes", "thins or decomposes", "thins or decomposes"], "optB88-vdW": ["thins or decomposes", "thins or decomposes", "thins or decomposes"]}, "SiO₂": {"r²SCAN+rVV10": ["reacts too slowly to stay", "reacts too slowly to stay", "reacts too slowly to stay"], "rev-vdW-DF2": ["reacts too slowly to stay", "reacts too slowly to stay", "reacts too slowly to stay"], "optB88-vdW": ["reacts too slowly to stay", "reacts too slowly to stay", "reacts too slowly to stay"], "HSE06-D3(BJ)": ["reacts too slowly to stay", "reacts too slowly to stay", "reacts too slowly to stay"], "ωB97M-V": ["reacts too slowly to stay", "reacts too slowly to stay", "reacts too slowly to stay"]}}, "log10_of_the_precursor's_uptake_on_Ru(0001)_over_that_on_SiO₂": {"without the inhibitor": {"r²SCAN+rVV10": ["0.0 to 5.6", 4.6, 4.0], "rev-vdW-DF2": ["0.0 to 5.9", 4.8, 4.2], "optB88-vdW": [0.0, "0.0 to 1.6", 1.5], "spread": [5.9, 4.8, 2.7]}}, "at_250_C": {"the inhibitor": "By r²SCAN+rVV10, on Ru(0001) the inhibitor thins or decomposes, and on SiO₂ it reacts too slowly to stay. On Ru(0001) heat breaks up a better-held molecule of the layer in very roughly 10^-6 s (C₄H₉S* → C₄H₉* + S*, +0.2 eV), though its fragments may rejoin. What that leaves can differ from the calculated gap.", "without the inhibitor": "By r²SCAN+rVV10, on Ru(0001) the precursor binds by 4.4 eV and stays, and is assumed to be taken up at every collision, which is an upper limit, as any barrier on its way in is left out. On Ru(0001) its bound state already has a bond far longer than in the gas, and so is partly reacted. On SiO₂ the precursor is taken up by reacting (O–H* + Ru(EtCp)(NC₄H₄) → O–Ru(EtCp)* + pyrrole), at about 10^0 s⁻¹. On SiO₂ part of that reaction's way has no calculated top, so the rate may be too high. On SiO₂ that reaction may have an easier way than the one that is given, so the rate may be too low. Its calculated uptake is at least tenfold faster on Ru(0001) by r²SCAN+rVV10 and rev-vdW-DF2, but left undecided between the two by optB88-vdW. It's over 1 s⁻¹ on both by optB88-vdW."}}, "run_times": {"about": "Measured hours of all the calculations that this pair draws on, most of which other records share. A card is a GPU.", "programs": ["dft", "dft", "PET-MAD-S 1.6.0", "dft-python", "simple-dftd3 1.7"], "r²SCAN+rVV10": {"core_hours": 2458.78}, "rev-vdW-DF2": {"core_hours": 270.77}, "optB88-vdW": {"core_hours": 359.32}, "HSE06-D3(BJ)": {"core_hours": 24.48, "card_hours": 0.09}, "ωB97M-V": {"core_hours": 209.13, "card_hours": 0.15}, "searches, and other runs": {"core_hours": 1002.22, "card_hours": 0.33}}}